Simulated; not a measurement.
{"formula": "AgAu2", "space_group": "Immm", "property": "Mössbauer parameters", "of": {"nucleus": "197Au"}, "method": {"name": "r²SCAN", "program": "dft", "known_error": "Those of linear gold(I) were 11 to 38% too small, and those of square-planar gold(III) up to 1.9 mm/s off, most of all where the measured one is near zero."}, "notes": ["Spin–orbit coupling is left out, which can move the gradients at and beside Au. In our tests it moved some heavy elements' by next to nothing, and Bi's in Bi₂Se₃ by over half."], "values": {"sites": {"Au": {"isomer_shift_mm_per_s": null, "quadrupole_splitting_mm_per_s": -0.28, "Vzz_1e21_V_per_m2": -2.53, "asymmetry": 0.57, "Vzz_axis": "along a (towards a neighbouring Au)"}}}, "structure": {"cell": {"a": 2.885, "b": 4.16, "c": 8.716}, "sites": [["Ag", "2a", 0, 0, 0], ["Au", "4i", 0, 0, 0.3339]], "relaxed_in": "r²SCAN", "starting_structure": "a calculated one from the Alexandria database"}, "ground_state": {"method": "r²SCAN", "program": "dft", "energy_above_hull_meV_per_atom": 4, "magnetic_order": "none"}, "notes_on_the_results": {"notes": ["The parameters are for atoms at rest. Velocities are for the γ ray of 77.3 keV. The splitting has the sign of eQVzz, for the ground level's tabulated quadrupole moment Q of +547 mb (Stone, IAEA, INDC(NDS)-0833, 2021).", "At Au the isomer shift comes out as +0.02 mm/s.", "At Au, a coarser mesh of k-points changes the quadrupole splitting by 0.02 mm/s.", "By Löwdin's projections in the DFT code, Au's d orbitals hold 9.79 electrons, and dxy + dx²−y² − (dxz + dyz)/2 − dz² is +0.01, with z along the axis of Vzz. These counts move charge from anions to cations, so they compare only between sites with like neighbours, and to about 0.03 electron. A positive imbalance makes Vzz more positive, but uneven p orbitals, which aren't counted, often outweigh it.", "The isomer shift is against a source in Pt, from the density at the nucleus by a straight line that is fitted to the measured shifts of 12 sites. It misses those by nearly a fifth of their range, so the shift isn't given as a value."]}, "run_times": {"this_property": ["r²SCAN single point with electric field gradients (3 atoms, 19,773 k-points): 1.7 min on 4 vCPUs (Intel Xeon).", "r²SCAN single point with electric field gradients on a coarser k-mesh as a check (3 atoms, 8,192 k-points): 88 s on 4 vCPUs (Intel Xeon).", "r²SCAN single point (3 atoms, 4,320 k-points): 24 s on 4 vCPUs (AMD EPYC).", "Together these used 14 vCPU-minutes."]}}